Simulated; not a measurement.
{"formula": "Bi4Ti3O12", "space_group": "Pc", "property": "point defect", "of": {"defect": "N on O's site", "site": ["O", "2a", 0.3584, 0.4838, 1.0006]}, "method": {"name": "HSE06 supercell at one k-point, with the atoms held where r²SCAN left them after a search in PBEsol, and corrected for its size", "program": "VASP 6.6.1, with our DFT code for the band gap and the permittivities, and pydefect 0.10.1 for the correction", "known_error": "Only two deep acceptors' levels were checked, which were 0.06 and 0.13 eV deeper than measured."}, "notes": ["Only the nearest neighbours are listed, so longer bonds may be left out.", "In such a compound of Bi and Ti, HSE06's gap may be too wide as well as too narrow, and the levels' depths err with it.", "The remaining notes are on the crystal's structure and ground state.", "With spin–orbit coupling a gap in r²SCAN is usually too narrow, so it needn't be nearer the real one than the gap without."], "caution": "Some of these results are doubtful; see the notes after them.", "structure": {"cell": {"a": 16.789, "b": 5.41, "c": 5.464, "beta": 99.33}, "sites": [["Bi", "2a", 0, 0.227, 0], ["Bi", "2a", 0.154, 0.2712, 0.5815], ["Bi", "2a", 0.4459, 0.2464, 0.7437], ["Bi", "2a", 0.7114, 0.25, 0.8803], ["Ti", "2a", 0.3225, 0.2508, 0.2317], ["Ti", "2a", 0.5814, 0.2524, 0.3573], ["Ti", "2a", 0.8346, 0.252, 0.49], ["O", "2a", 0.0782, 0.4896, 0.8176], ["O", "2a", 0.0784, 0.01, 0.3177], ["O", "2a", 0.2183, 0.3041, 0.1861], ["O", "2a", 0.3347, 0.0352, 0.5378], ["O", "2a", 0.3584, 0.4838, 1.0006], ["O", "2a", 0.4656, 0.1856, 0.348], ["O", "2a", 0.5661, 0.4633, 0.6677], ["O", "2a", 0.6004, 0.0267, 0.1244], ["O", "2a", 0.6983, 0.3229, 0.4671], ["O", "2a", 0.8001, 0.0282, 0.2177], ["O", "2a", 0.8276, 0.4515, 0.8026], ["O", "2a", 0.9397, 0.191, 0.5527]], "relaxed_in": "r²SCAN", "starting_structure": "a calculated one from the Materials Project"}, "values": {"host_band_gap_eV": 3.83, "stable_charges": null, "transition_levels": [{"charges": "+3/+2", "above_valence_band_eV": 0.85, "below_conduction_band_eV": 2.99}, {"charges": "+2/-1", "above_valence_band_eV": null, "below_conduction_band_eV": null}]}, "ground_state": {"method": "r²SCAN", "program": "our DFT code", "energy_above_hull_meV_per_atom": 0, "magnetic_order": "none"}, "notes_on_the_results": {"notes": ["Charges from +3 to −1 were calculated, in a supercell of 152 atoms whose images lie 10.9 Å apart. There, at one mean-value k-point, away from Γ, VASP relaxed 17 defect structures with PBEsol, and then, with r²SCAN, the best at each charge that the defect held. A relaxation stops, often at its first step in the second functional, once it is predicted to gain under 4 meV more in the first or 8 meV in the second, and that gain is counted. One that runs out of steps may have up to 50 meV left. The size correction (after Kumagai and Oba) uses a static permittivity of 51 to 102 by axis. Of three sites it is on the one that is lowest at a charge of −1, by 0.25 and 0.26 eV in PBEsol. Its other charges were started only there, and on another site its levels may differ. Of the twelve sites that O has, only three were calculated.", "VASP then ran HSE06 on six of the defect's structures and on the perfect cell, with the atoms held. Those are the states that were stable in r²SCAN or might become so, and the hybrid hasn't tested any other charge. The valence-band top is the perfect cell's highest level, moved by r²SCAN's step from its k-point to the true top, and the gap of 3.8 eV is HSE06's by our DFT code. These values leave out spin–orbit coupling, which narrows the ground state's gap by 0.13 eV.", "The study in r²SCAN has these doubts. The closed shell at a charge of +1 came out unstable beside a stable open one, from whose structure it wasn't started. So a lower form or spin of it may have been missed, and its energy and levels aren't settled. The hybrid ran only on its structures, so a level beside a charge of +1 isn't settled here either.", "As the Fermi level rises through the gap, the defect's charge seems to go from +3 to +2, then −1. (+3/+2) lies 0.85 eV above the valence-band top and 2.99 eV below the conduction-band bottom. (+2/−1) isn't settled, and came out 1.19 eV above the valence-band top and 2.64 eV below the conduction-band bottom. It takes more than one electron at once (negative U), and there the charge +1 lies 0.43 eV higher and 0 lies 0.15 eV higher.", "Counting from the valence-band top, the study from r²SCAN's energies, in the same gap, has (+3/+2) at 0.89 eV; (+2/−1) at 1.12 eV. Not all of that study's levels are settled.", "At a charge of −1, it has 2 Ti at 1.95 to 2.02 Å and 2 Bi at 2.27 to 2.37 Å, where O had 2 Ti at 1.95 to 2.07 Å and 2 Bi at 2.33 to 2.54 Å. At a charge of +2, with one unpaired electron and 81% of the atoms' spin on one N and one O, it has 1 O at 1.36 Å and 2 Ti at 2.05 to 2.14 Å, where O had 2 Ti at 1.95 to 2.07 Å and 1 Bi at 2.33 Å (of which 1 Bi is now 2.85 Å away), and lies 0.5 Å off the site, and one O atom has moved 1.1 Å towards the defect's site. At a charge of +3, it has 1 O at 1.27 Å and 1 Ti at 2.09 Å, where O had 2 Ti at 1.95 to 2.07 Å and 1 Bi at 2.33 Å (of which 1 Bi is now 3.02 Å away and 1 Ti is now 2.17 Å away), and lies 0.6 Å off the site, and one O atom has moved 1.1 Å towards the defect's site.", "At a charge of +3, HSE06 leaves a force of 1.3 eV/Å, net of any in the perfect cell, on an atom, so that state might gain up to some tenths of an eV by relaxing.", "The remaining notes are on the crystal's structure and ground state.", "The ground state's band edges weren't searched for again with spin–orbit coupling, so its gap with that may be too wide.", "Without spin–orbit coupling, a wide gap in r²SCAN of an oxide of Bi is typically within about 10% of the measured edge of absorption."]}, "run_times": {"this_property": ["Our DFT code, r²SCAN single point (38 atoms, 24 k-points): 41 s on 4 vCPUs (AMD EPYC).", "Our DFT code, HSE06 single point with band energies (38 atoms, 30 k-points, bands at 4 k-points): 5.2 min on 32 vCPUs (AMD EPYC).", "Our DFT code, r²SCAN single point with band energies (38 atoms, 50 k-points, bands at 4 k-points): 23 s on 16 vCPUs (AMD EPYC).", "Our DFT code, r²SCAN DFPT Γ-point phonons, permittivity and Born charges with their ground state (38 atoms, 40 k-points, further k-points of its own for the field's response): 6.8 min on 16 vCPUs (AMD EPYC).", "Our DFT code, r²SCAN DFPT Γ-point phonons with their ground state (38 atoms, 120 k-points): 25 min on 16 vCPUs (AMD EPYC).", "pydefect, finite-size charge corrections, 29 runs: 2 to 6 s each on 4 vCPUs, summing to 96 s.", "Its runs, timed or not, include those on the perfect crystal, and the semilocal search for the defect's structures."]}}